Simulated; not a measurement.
{"formula": "Mo2N", "space_group": "I4_1/amd", "property": "the elastic constants, and the bulk, shear and Young's moduli", "method": {"name": "small strains, starting from the crystal as relaxed in r²SCAN+rVV10", "program": "our DFT code", "run_in": "r²SCAN+rVV10", "as_run": ["Our DFT code strained the relaxed crystal, in r²SCAN+rVV10."], "in_general": "The cell is strained slightly along each independent direction, its atoms are relaxed, and the elastic constants are read from the stresses, in the ground state's own method and magnetic order. The moduli are Hill's means for a dense polycrystal at 0 K. They say how a perfect crystal gives at first, and nothing of when it yields or breaks. Our DFT code, VASP or ABINIT gives the forces and stresses, and our own scripts fit the constants to them. Outside our DFT code they also relax the atoms, and they correct VASP's stress for its cutoff."}, "notes": ["Our DFT code strained the relaxed crystal, in r²SCAN+rVV10."], "caution": "Some of these results are doubtful; see the notes after them.", "structure": {"origin_choice": 2, "cell": {"a": 4.248, "c": 7.899}, "sites": [["Mo", "8e", 0, 0.25, 0.1392], ["N", "4a", 0, 0.75, 0.125]], "relaxed_in": "r²SCAN+rVV10", "starting_structure": "a measured one from the Crystallography Open Database"}, "values": {"bulk_modulus_in_GPa": 326, "shear_modulus_in_GPa": 97, "Young's_modulus_in_GPa": 264}, "notes_on_the_results": {"notes": ["Elastic constants in GPa (atoms relaxed under strains of about 2%, x along a and y in the plane of a and b): C₁₁ = 581, C₁₂ = 165, C₁₃ = 253, C₃₃ = 433, C₄₄ = 48.0, C₆₆ = 165.", "A polycrystal, by Hill's mean: bulk modulus 326 GPa, shear modulus 96.9 GPa, Young's modulus 264 GPa, Poisson's ratio 0.36. The crystal is so anisotropic that the mean is only a rough guide, since Reuss's and Voigt's bounds put the shear modulus between 80.0 and 114 GPa.", "The constants are rough, as the different strains' results disagree by up to 34 GPa."], "on_the_method": {"caveats": ["The constants are rough, as the different strains' results disagree by up to 34 GPa."]}}, "run_times": {"this_calculation": ["Our DFT code, r²SCAN+rVV10 relaxation in a fixed cell for the elastic constants, 4 runs (6 atoms, 16×16×16 k-mesh): from 26 s (3 steps) to 1.7 min (10 steps) on 16 vCPUs (AMD EPYC), summing to 3.9 min."]}}